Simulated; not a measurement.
{"formula": "Ag8Se6S", "space_group": "Pm-3", "property": "orbital make-up of the electronic states", "method": {"name": "r²SCAN+rVV10, with Löwdin's projections of the states", "program": "our DFT code", "known_error": "In our tests on 61 crystals, our DFT code and VASP agreed within 0.05 eV on a centre and 1 point on a share nine times in ten, but another choice of orbitals often changes a share by 10 to 60% of itself, and typically moves a centre by 0.1 eV, or by 0.3 for an early metal's d and 0.7 for a metal's p."}, "notes": ["Our DFT code projects the states on free atoms' orbitals, made orthogonal by Löwdin's method, and our own script averages over energy, so counts and shares are approximate.", "A shell's centre is the mean energy of the middle 80% of its filled states, over all its element's atoms, and its marks are the means around their 10% and 90% points. Its count includes its share of the bonds, so a formally empty shell has one too.", "Energies are from the valence-band top, and states are counted down to −12 eV, or −17 for Se 4p and S 3p. A shell may have gaps between its marks, so its centre is a mean and needn't be a level. Weight in a distant band can pull a mark far out, and the centre too.", "The shares of the highest filled and the lowest empty state are means over any states that are degenerate with them. Those within 0.3 eV can differ, since a flatter band nearby can outweigh that state.", "These states are calculated without spin–orbit coupling, which would split Se 4p.", "The remaining notes are on the crystal's structure and ground state.", "r²SCAN+rVV10 puts Cu's and Ag's filled d levels too high, so such a compound's gap is typically 0.6 to 1.1 eV too narrow, and can close."], "caution": "Some of these results are doubtful; see the notes after them.", "structure": {"cell": {"a": 7.115}, "sites": [["Ag", "8i", 0.2169, 0.2169, 0.2169], ["Se", "6f", 0.33, 0, 0.5], ["S", "1a", 0, 0, 0]], "relaxed_in": "r²SCAN+rVV10", "starting_structure": "a calculated one from the Alexandria database"}, "values": {"filled_shells": {"Ag 4d": {"electrons_per_atom": 9.8, "centre_eV": -3.71, "lower_mark_eV": -5.1, "upper_mark_eV": -2.2}, "Se 4p": {"electrons_per_atom": 4.6, "centre_eV": -3.44, "lower_mark_eV": -5.6, "upper_mark_eV": -0.6}, "S 3p": {"electrons_per_atom": 5.0, "centre_eV": -3.37, "lower_mark_eV": -5.6, "upper_mark_eV": -0.5}}, "shares_within_0.3_eV_of_the_valence_band_top_percent": {"Se 4p": 44, "Ag 4d": 28, "S 3p": 22, "the rest": 5}, "shares_within_0.3_eV_of_the_conduction_band_bottom_percent": {"Se 4p": 44, "Ag 4d": 7, "S 3p": 3, "the rest": 46}, "shares_of_the_highest_filled_state_percent": {"Se 4p": 48, "Ag 4d": 28, "S 3p": 22, "the rest": 2}, "shares_of_the_lowest_empty_state_percent": {"Se 4p": 40, "Ag 4d": 6, "the rest": 54}}, "ground_state": {"method": "r²SCAN+rVV10", "program": "our DFT code", "energy_above_hull_meV_per_atom": 92, "magnetic_order": "none"}, "notes_on_the_results": {"notes": ["The rest of the states lies in shells that aren't named, such as most elements' outer s, or in no orbital, as between the atoms. At the conduction-band bottom it is so large that the named shells are a poor description. Most metals' empty p shells aren't projected on, so their neighbours' counts and shares take in part of that weight."]}, "run_times": {"this_property": ["Our DFT code, r²SCAN+rVV10 single point with density of states (15 atoms, 4×4×4 k-mesh, 8×8×8 k-mesh for the density of states): 29 s on 16 vCPUs (Intel Xeon)."]}}